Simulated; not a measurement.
{"formula": "SrLaMg2Co", "space_group": "P4/mmm", "property": "electric field gradients and quadrupole couplings", "method": {"name": "r²SCAN", "program": "dft", "known_error": "In our tests on 74 crystals, none a known magnet or with a U, 83 quadrupole couplings lay typically 10% from the measured ones, but small ones can be far off, and in four salts with nearly degenerate d orbitals Fe's Mössbauer splittings were mostly 1.6 to 3 times too large."}, "notes": ["The gradients are for atoms at rest. Vzz is the tensor's principal value of largest size. A coupling is the size of eQVzz/h, for the isotope's tabulated quadrupole moment Q (Stone, IAEA, INDC(NDS)-0833, 2021).", "The gradients are those of the magnetic state, whose order, uneven filling of the orbitals or slight distortion can give a site a gradient or an asymmetry that the structure's symmetry forbids. Where it makes a site's atoms differ, the largest is given. An NQR line leaves out the hyperfine field of that order, which would split it.", "The remaining notes are on the crystal's structure and ground state.", "r²SCAN puts the magnetic metals Cr, Fe and Co too low in energy beside many of their compounds, so one that has been made can seem unstable, most of all where that element is among its competing phases.", "r²SCAN can give a metal moments that are too large, or that the real one lacks, and can choose the wrong order."], "caution": "Some of these results are doubtful; see the notes after them.", "structure": {"cell": {"a": 5.33, "c": 4.984}, "sites": [["Sr", "1a", 0, 0, 0], ["La", "1c", 0.5, 0.5, 0], ["Mg", "2e", 0, 0.5, 0.5], ["Co", "1d", 0.5, 0.5, 0.5]], "relaxed_in": "r²SCAN", "starting_structure": "a calculated one from the Alexandria database"}, "values": {"sites": {"Sr": {"Vzz_1e21_V_per_m2": 0.29, "asymmetry": 0.0, "isotope": "87Sr", "quadrupole_coupling_size_MHz": 2.14, "highest_NQR_line_MHz": 0.356}, "La": {"Vzz_1e21_V_per_m2": 5.9, "asymmetry": 0.0, "isotope": "139La", "quadrupole_coupling_size_MHz": 29.4, "highest_NQR_line_MHz": 6.3}, "Mg": {"Vzz_1e21_V_per_m2": -2.8, "asymmetry": 0.26, "isotope": "25Mg", "quadrupole_coupling_size_MHz": 13.5, "highest_NQR_line_MHz": 3.98}, "Co": {"Vzz_1e21_V_per_m2": 5.47, "asymmetry": 0.0, "Vzz_axis": "along c (towards a neighbouring La)", "isotope": "59Co", "quadrupole_coupling_size_MHz": 55.5, "highest_NQR_line_MHz": 11.9}}}, "ground_state": {"method": "r²SCAN", "program": "dft", "energy_above_hull_meV_per_atom": 98, "magnetic_order": "antiferromagnetic"}, "notes_on_the_results": {"notes": ["By Löwdin's projections, Co's d orbitals hold 8.07 electrons, and dxy + dx²−y² − (dxz + dyz)/2 − dz² is −0.08, with z along the axis of Vzz. These counts move charge from anions to cations, so they compare only between sites with like neighbours, and to about 0.03 electron. A positive imbalance makes Vzz more positive, but uneven p orbitals, which aren't counted, often outweigh it.", "At Sr, La and Mg, a coarser mesh of k-points may change the gradient by up to a quarter, or by 0.04 × 10²¹ V/m² where it is small."]}, "run_times": {"this_property": ["r²SCAN single point with electric field gradients, 2 runs (10 atoms, spin-polarised): 42 s (9×9×9 k-mesh) and 51 s (11×11×11 k-mesh) on 16 vCPUs (AMD EPYC).", "r²SCAN single point (10 atoms, 7×7×7 k-mesh, spin-polarised): 23 s on 16 vCPUs (AMD EPYC).", "Together these used 31 vCPU-minutes."]}}